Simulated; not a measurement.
{"formula": "Ca4PdZn3", "space_group": "Pmm2", "property": "Bader charges", "method": {"name": "r²SCAN, with Bader's analysis of the density", "program": "our DFT code", "known_error": "In our tests on over 100 crystals, our DFT code's and VASP's mean charges of an element differed by 0.01 e in the median, and by about 0.3 e at most, in perchlorates, where our DFT code's match a calculation with all the electrons."}, "notes": ["Sites are numbered by element in the order of the structure's list, and are given only where an element's atoms differ by 0.05 e or more.", "A Bader charge is not an oxidation state: in a salt it's usually smaller, and in an alloy it also counts how the atoms share the space.", "Our own script averages the atoms' charges, and gives any maximum of the density on a bond between two like atoms of a non-metal or metalloid to those atoms.", "Electrons between the atoms, as in an electride, count as an atom's unless the density has a maximum there."], "structure": {"cell": {"a": 4.177, "b": 4.375, "c": 11.137}, "sites": [["Ca", "1a", 0, 0, 0], ["Ca", "1b", 0, 0.5, 0.2988], ["Ca", "1c", 0.5, 0, 0.5171], ["Ca", "1d", 0.5, 0.5, 0.7939], ["Pd", "1a", 0, 0, 0.715], ["Zn", "1b", 0, 0.5, 0.5922], ["Zn", "1c", 0.5, 0, 0.2144], ["Zn", "1d", 0.5, 0.5, 0.0892]], "relaxed_in": "r²SCAN", "starting_structure": "a calculated one from the Alexandria database"}, "values": {"mean_charges_e": {"Ca": 1.31, "Pd": -1.69, "Zn": -1.19}, "charges_of_unlike_sites_e": {"Zn1": -0.99, "Zn2": -1.29, "Zn3": -1.29}, "mean_basin_volumes_Å3": {"Ca": 16.5, "Pd": 36.3, "Zn": 33.8}}, "ground_state": {"method": "r²SCAN", "program": "our DFT code", "energy_above_hull_meV_per_atom": 6, "magnetic_order": "none"}, "run_times": {"this_property": ["Our DFT code, r²SCAN single point with Bader charges (8 atoms, 432 k-points): 38 s on 4 vCPUs (AMD EPYC)."]}}